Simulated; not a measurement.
{"formula": "Cr3Co5", "space_group": "Cmmm", "property": "Bader charges", "method": {"name": "r²SCAN, with Bader's analysis of the density", "program": "our DFT code", "known_error": "In our tests on over 100 crystals, our DFT code's and VASP's mean charges of an element differed by 0.01 e in the median, and by about 0.3 e at most, in perchlorates, where our DFT code's match a calculation with all the electrons."}, "notes": ["Sites are numbered by element in the order of the structure's list, and are given only where an element's atoms differ by 0.05 e or more.", "A Bader charge is not an oxidation state: in a salt it's usually smaller, and in an alloy it also counts how the atoms share the space.", "Our own script averages the atoms' charges, and gives any maximum of the density on a bond between two like atoms of a non-metal or metalloid to those atoms.", "Electrons between the atoms, as in an electride, count as an atom's unless the density has a maximum there.", "The remaining notes are on the crystal's structure and ground state.", "r²SCAN puts the magnetic metals Cr, Fe and Co too low in energy beside many of their compounds, so one that has been made can seem unstable, most of all where that element is among its competing phases.", "r²SCAN can give a metal moments that are too large, or that the real one lacks, and can choose the wrong order.", "r²SCAN's large moments on Cr made several metals' volumes over 5% too large in our tests."], "values": {"mean_charges_e": {"Cr": 0.53, "Co": -0.32}, "charges_of_unlike_sites_e": {"Cr1": 0.42, "Cr2": 0.58, "Co1": -0.21, "Co2": -0.35, "Co3": -0.34}, "mean_basin_volumes_Å3": {"Cr": 10.7, "Co": 12.2}}, "structure": {"cell": {"a": 7.007, "b": 7.46, "c": 3.557}, "sites": [["Cr", "2a", 0, 0, 0], ["Cr", "4h", 0.245, 0, 0.5], ["Co", "2b", 0.5, 0, 0], ["Co", "4e", 0.25, 0.25, 0], ["Co", "4j", 0, 0.2636, 0.5]], "relaxed_in": "r²SCAN", "starting_structure": "a calculated one from the Alexandria database"}, "ground_state": {"method": "r²SCAN", "program": "our DFT code", "energy_above_hull_meV_per_atom": 173, "magnetic_order": "ferrimagnetic"}, "run_times": {"this_property": ["Our DFT code, r²SCAN single point with Bader charges (8 atoms, 882 k-points, spin-polarised): 51 s on 16 vCPUs (AMD EPYC)."]}}